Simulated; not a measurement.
{"formula": "NaTaO3", "space_group": "Pm-3m", "property": "band gap", "method": {"name": "HSE06, without phonons or spin–orbit coupling, but for the values that name the coupling", "program": "dft", "known_error": "In our tests on 25 oxides of early transition metals to which it gave 2 to 4 eV, HSE06 missed the measured gap, mostly an edge of absorption, by 0.4 eV on average, and was usually too wide."}, "notes": ["The change that spin–orbit coupling makes to the gap is from HSE06 made self-consistent with it.", "The remaining notes are on the crystal's structure and ground state.", "A measured crystal that otherwise matches it is reported with a distortion to a lower symmetry, which the calculated one lacks."], "structure": {"cell": {"a": 3.945}, "sites": [["Na", "1a", 0, 0, 0], ["Ta", "1b", 0.5, 0.5, 0.5], ["O", "3c", 0, 0.5, 0.5]], "relaxed_in": "r²SCAN", "starting_structure": "a calculated one from the Materials Project"}, "values": {"band_gap_eV": 3.76, "gap_type": "indirect", "valence_top_at": "R", "conduction_bottom_at": "Γ", "least_direct_gap_eV": 4.55, "least_direct_gap_at": "Γ", "band_gap_with_spin_orbit_eV": 3.63, "least_direct_gap_with_spin_orbit_eV": 4.31}, "measured": ["Measured on NaTaO3 (orthorhombic, Pnma): band gap 4.1 eV (direct).", "Measured on NaTaO3 (orthorhombic perovskite, Pnma): band gap 4.0 eV.", "Measured on NaTaO3 (perovskite): band gap 4.0 eV (approximate value).", "Measured on NaTaO3 (perovskite, Pnma): band gap 4.0 eV (approximate)."], "ground_state": {"method": "r²SCAN", "program": "dft", "energy_above_hull_meV_per_atom": 24, "band_gap_eV": 2.81, "band_gap_with_spin_orbit_eV": 2.65, "magnetic_order": "none"}, "notes_on_the_results": {"notes": ["The remaining notes are on the crystal's structure and ground state.", "The crystal lies 24 meV per atom above another structure of this formula, a measured one (COD 2310716) in space group Pnma."]}, "run_times": {"this_property": ["HSE06 single point, 2 runs (5 atoms): 5 s (54 k-points) and 8 s (128 k-points) on 16 vCPUs (AMD EPYC).", "HSE06+SOC single point (5 atoms, 54 k-points): 10 s on 16 vCPUs (AMD EPYC).", "Together these used 6.1 vCPU-minutes."]}}